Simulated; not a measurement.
{"formula": "Nb4CoSi", "space_group": "P4/mcc", "property": "surface energy and work function", "of": {"face": "(0 0 1)", "termination": "half a plane of CoSi, with 4 Nb at 1.25 Å beneath it as cut"}, "method": {"name": "r²SCAN on a slab", "program": "dft", "known_error": "In our r²SCAN tests, work functions were 0.2 eV too low on average and up to 0.7 (37 faces of 16 crystals), and five elements' mean surface energies within 21% of measurement; compounds' are untested."}, "notes": ["The slab has no spin, so any moment that Co would take up at the face is left out.", "The surface stress is rough: in our test on one face of a metal, it went from 0.8 to 1.9 N/m with the mesh and the thickness.", "The cut leaves half of one plane on each side, and a face that ends in a whole plane can have very different values.", "The slab is bare and stoichiometric. A learned potential (PET-OMat) chose its cut and starting positions, from which r²SCAN relaxed it. A reconstruction may have been missed, and no other thickness was tried.", "The remaining notes are on the crystal's structure and ground state.", "r²SCAN puts the magnetic metals Cr, Fe and Co too low in energy beside many of their compounds, so one that has been made can seem unstable, most of all where that element is among its competing phases."], "structure": {"cell": {"a": 6.184, "c": 4.999}, "sites": [["Nb", "8m", 0.1519, 0.3324, 0], ["Co", "2a", 0, 0, 0.25], ["Si", "2c", 0.5, 0.5, 0.25]], "relaxed_in": "r²SCAN", "starting_structure": "a calculated one from the Materials Project", "slab": {"atoms": 72, "thickness_A": 15.0, "surface_cell": {"a": 6.18, "b": 12.37, "gamma": 90.0}}}, "values": {"surface_energy_J_per_m2": 2.66, "work_function_eV": 4.27, "tensile_surface_stress_averaged_over_directions_N_per_m": 2.0, "outer_atoms_move_out_from_slab_middle_A": {"Co": -0.11, "Si": -0.12}}, "ground_state": {"method": "r²SCAN", "program": "dft", "energy_above_hull_meV_per_atom": 25, "magnetic_order": "none"}, "notes_on_the_results": {"notes": ["The cut breaks 31.4 Nb–Nb (2.96 to 3.25 Å), 10.5 Nb–Co (2.58 Å), 10.5 Nb–Si (2.70 Å), 2.6 Co–Co (2.50 Å) and 2.6 Si–Si (2.50 Å) bonds per nm², for the two new faces together.", "Another cut of this face gives 2.68 J/m², as the mean of its two sides."]}, "run_times": {"this_property": ["The learned potential PET-OMat, first guess at the structure, which DFT may not use (12 atoms): 10 s on 4 vCPUs (AMD EPYC).", "The learned potential PET-OMat, screening and relaxations of candidate slabs, 4 runs (at most 112 atoms): from 32 s (1 face) to 2.3 min (13 faces) on 16 vCPUs, summing to 5.2 min.", "r²SCAN relaxation in a fixed cell, 5 runs (cell with vacuum): from 41 s (24 atoms, 48 k-points, 6 steps) to 2.7 min (72 atoms, 18 k-points, 6 steps) on 16 vCPUs (AMD EPYC), summing to 6.2 min.", "r²SCAN single point, 10 runs: from 12 s (12 atoms, 1,053 k-points) to 2.8 min (72 atoms, 45 k-points, cell with vacuum) on 16 vCPUs (AMD EPYC), summing to 8.4 min.", "Together these used 5.3 vCPU-hours.", "These runs were for 5 cuts of its faces together."]}}